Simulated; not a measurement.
{"formula": "Sr2Sn", "space_group": "Pnma", "property": "point defect", "of": {"defect": "interstitial H"}, "method": {"name": "r²SCAN supercell at one k-point, searched from several starting structures in PBEsol, corrected for its size, and set against HSE06's band edges", "program": "VASP 6.6.1, with our DFT code for the band edges and the permittivity, and pydefect 0.10.1 for the correction", "known_error": "Hydrogen's levels were 0.07 eV from measured ones on average in eight semiconductors; formation energies were 0.5 eV off for Schottky and Frenkel pairs, nearly all in halides, and a like calculation of neutral oxygen vacancies was 0.8 eV off."}, "notes": ["H₂ is taken as no richer than at 1000 K and 1 bar, and all else is at 0 K."], "caution": "Some of these results are doubtful; see the notes after them.", "structure": {"cell": {"a": 8.462, "b": 5.377, "c": 10.102}, "sites": [["Sr", "4c", 0.0205, 0.25, 0.1793], ["Sr", "4c", 0.1544, 0.25, 0.5745], ["Sn", "4c", 0.2518, 0.25, 0.8941]], "relaxed_in": "r²SCAN", "starting_structure": "a measured one from the Crystallography Open Database"}, "values": {"host_band_gap_eV": 0.59, "stable_charges": [1, -1], "further_charges_may_be_stable": true, "transition_levels": [{"charges": "+1/-1", "above_valence_band_eV": 0.05, "below_conduction_band_eV": 0.54}], "formation_energy_with_fermi_level_at_valence_band_top_eV": {"+1": 0.83, "-1": 0.92}, "formation_energy_with_fermi_level_in_mid_gap_eV": 0.63, "growth_for_these_energies": {"favours_the_defect": "most", "chemical_potentials_from_elements_at_0_K_eV": {"H": -0.71}, "in_equilibrium_with": ["H₂ gas at 1000 K and 1 bar"]}}, "ground_state": {"method": "r²SCAN", "program": "our DFT code", "energy_above_hull_meV_per_atom": 0, "magnetic_order": "none"}, "notes_on_the_results": {"notes": ["Charges from +1 to −1 were calculated, in a supercell of 48 atoms whose images lie 13.2 Å apart. There, at one mean-value k-point, away from Γ, VASP relaxed eleven defect structures with PBEsol, and then, with r²SCAN, the best at each charge that the defect held. A relaxation stops, often at its first step in the second functional, once it is predicted to gain under 4 meV more in the first or 8 meV in the second, and that gain is counted. One that runs out of steps may have up to 50 meV left. The size correction (after Kumagai and Oba) uses a static permittivity of 21 to 25 by axis, from our DFT code's perturbation theory with r²SCAN. That functional gives this crystal a direct gap of only 0.52 eV, so the permittivity is a rough one, from a coarse k-mesh that avoids the points of high symmetry.", "Aligned by the mean electrostatic potential, HSE06's valence-band top lies 0.10 eV below r²SCAN's, and its conduction-band bottom 0.03 eV below r²SCAN's, whose gap is 0.52 eV with the supercell's settings. These values leave out spin–orbit coupling, which narrows the ground state's gap by 0.02 eV. Unless it is said below, a deep level stays put while those edges move, so its depth changes by that edge's shift.", "The level (+1/−1) takes more than one electron at once, but there the charge 0 lies 0.04 eV higher by a hydrogen-like estimate, so near that a negative U isn't shown.", "At a charge of +1, it has 1 Sn at 1.88 Å. At a charge of −1, it has 4 Sr at 2.34 to 2.51 Å.", "The level (+1/−1) lies so near the valence-band top that the charge +1 may not be stable. Only its likeliest places were calculated, so a lower one may have been missed. Only the nearest neighbours are listed, so longer bonds may be left out.", "The remaining notes are on the crystal's structure and ground state.", "Learned potentials relaxed some other structures of this formula and put them higher, and DFT didn't calculate them, so one may still be lower.", "At its size, the gap in r²SCAN is typically 20 to 40% too narrow, by our tests, and can be under half the real one."]}, "run_times": {"this_property": ["Our DFT code, r²SCAN single point, 2 runs (12 atoms): 14 s (24 k-points) and 25 s (90 k-points) on 4 vCPUs (Intel Xeon).", "Our DFT code, HSE06 single point with band energies (12 atoms, 32 k-points, bands at 2 k-points): 91 s on 32 vCPUs (AMD EPYC).", "Our DFT code, r²SCAN single point with band energies (12 atoms, 54 k-points, bands at 4 k-points): 20 s on 4 vCPUs (Intel Xeon).", "Our DFT code, r²SCAN DFPT permittivity and Born charges with their ground state (12 atoms, 24 k-points): 2.7 min on 16 vCPUs (AMD EPYC).", "Our DFT code, r²SCAN DFPT Γ-point phonons with their ground state (12 atoms, 24 k-points): 6.1 min on 16 vCPUs (AMD EPYC).", "pydefect, finite-size charge corrections, 11 runs: 2 to 3 s each on 4 vCPUs (AMD EPYC), summing to 29 s.", "Its runs, timed or not, include those on the perfect crystal, and any on an element, but not those behind its hull of competing phases."]}}